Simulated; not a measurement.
{"formula": "Mg2Pd8Ga", "space_group": "C2/m", "property": "plasma frequency and Fermi velocity", "method": {"name": "r²SCAN", "program": "The DFT code and BoltzTraP2 26.3.1", "known_error": "In our tests on 28 metals, its plasma frequencies missed the measured ones by 13% in the median and were mostly too high, most of all in the magnets Fe and FeSn, at 1.7 and 2.6 times the measured."}, "notes": ["BoltzTraP2 interpolated the bands from 2770 irreducible k-points. The sums over the Fermi surface are at 300 K, without spin–orbit coupling. The plasma frequency is Drude's, unscreened. All electrons are taken to have one mean free path λ, which isn't calculated. Correlations that make electrons heavier are left out."], "values": {"plasma_frequency_eV": 4.21, "rms_fermi_velocity_1e5_m_per_s": 5.96, "resistivity_times_mean_free_path_1e-16_ohm_m2": 17.9, "lowest_plasma_frequency_eV": 3.26, "highest_plasma_frequency_eV": 4.75, "resistivity_times_mean_free_path_along_best_axis_1e-16_ohm_m2": 14.8, "resistivity_times_mean_free_path_along_worst_axis_1e-16_ohm_m2": 27.2}, "structure": {"cell": {"a": 13.971, "b": 4.111, "c": 5.947, "beta": 103.56}, "sites": [["Mg", "4i", 0.2814, 0, 0.3443], ["Pd", "4i", 0.0931, 0, 0.448], ["Pd", "4i", 0.1723, 0, 0.9153], ["Pd", "4i", 0.3513, 0, 0.8026], ["Pd", "4i", 0.4627, 0, 0.2607], ["Ga", "2a", 0, 0, 0]], "relaxed_in": "r²SCAN", "starting_structure": "a calculated one from the Alexandria database"}, "ground_state": {"method": "r²SCAN", "program": "dft", "energy_above_hull_meV_per_atom": 39, "magnetic_order": "none"}, "notes_on_the_results": {"notes": ["The plasma frequency is 4.75 eV at 21° from the normal to the ab plane, 4.46 along [10−1] and 3.26 along b, with a root mean square of 4.21. On their own k-mesh, these sums have 0.29 states per eV and atom at the Fermi level.", "The resistivity times λ is 14.8 × 10⁻¹⁶ Ω m² at 31° from [101], 15.9 at 14° from [10−1] and 27.2 along b, with a harmonic mean of 17.9."]}, "run_times": {"this_property": ["r²SCAN single point with band energies, 10 runs (11 atoms, 280 k-points): from 14 s (bands at 128 k-points) to 32 s (bands at 923 k-points) on 16 vCPUs (AMD EPYC), summing to 3.5 min.", "BoltzTraP2, band interpolation and Boltzmann transport, 4 runs (11 atoms, 7 bands): from 5 s (128 irreducible k-points) to 39 s (2,770 irreducible k-points) on 4 vCPUs (AMD EPYC), summing to 59 s.", "Together these used 60 vCPU-minutes."]}}